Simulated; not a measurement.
{"series": "Responses to fields and strains: AlN with n Sc on cation sites, in a cell of 48 formula units, with the dopants filling whole columns along c, stress-free", "what_changes": "the number n", "about": "These values are gathered from the members' own records, and the series may have further members that aren't given here. A pair of members is compared in the methods that have both. The methods disagree on it if two put it in opposite orders, each by more than any stated margin, and it's otherwise too close to tell if one is within that margin. Signs are counted likewise. A percentage is null where the mean size is within the margin. Agreement between methods doesn't show that they're right.", "quantities": [{"quantity": "the wurtzite phase's static permittivity along c", "methods_and_checks": ["DFT, for one domain at 0 K, from structures that the learned potential PET-MAD proposed. Each functional has its own relaxations. Against measurements, the static permittivity of stress-free cells in r²SCAN+rVV10 had errors of −35 to +15% (9 values) in AlN and its alloys."], "members": [{"member": "n = 0 (Al48N48)", "r²SCAN+rVV10": 9.15, "r²SCAN": 9.17, "PBEsol": 9.79, "LDA": 9.53, "HSE06": 9.15}, {"member": "n = 8 (Al40Sc8N48)", "r²SCAN+rVV10": 10.99, "r²SCAN": 11.03, "PBEsol": 11.7, "LDA": 11.44, "HSE06": 10.93}, {"member": "n = 12 (Al36Sc12N48)", "r²SCAN+rVV10": 11.77, "r²SCAN": 11.8, "PBEsol": 12.54, "LDA": 12.29, "HSE06": 11.67}, {"member": "n = 16 (Al32Sc16N48)", "r²SCAN+rVV10": 12.58, "r²SCAN": 12.58, "PBEsol": 13.44, "LDA": 13.23, "HSE06": 12.42}, {"member": "n = 20 (Al28Sc20N48)", "r²SCAN+rVV10": 14.46, "r²SCAN": 14.34, "PBEsol": 15.57, "LDA": 15.66, "HSE06": 14.24}, {"member": "n = 24 (Al24Sc24N48)", "r²SCAN+rVV10": 16.32, "r²SCAN": 15.84, "PBEsol": 21.92, "LDA": 25.27, "HSE06": 16.01}], "agreement": {"margin": 0.05, "all methods": {"on_each_member's_sign": {"agree": 6, "disagree": 0}, "on_each_pair's_order": {"agree": 15, "disagree": 0}}, "r²SCAN against r²SCAN+rVV10": {"on_each_member's_sign": {"agree": 6, "disagree": 0}, "on_each_pair's_order": {"agree": 15, "disagree": 0}, "mean_difference": -0.085, "mean_absolute_difference_as_percent_of_the_mean_size": 0.9, "mean_absolute_difference_in_changes_between_members_as_percent_of_their_mean_size": 6.5}, "PBEsol against r²SCAN+rVV10": {"on_each_member's_sign": {"agree": 6, "disagree": 0}, "on_each_pair's_order": {"agree": 15, "disagree": 0}, "mean_difference": 1.61, "mean_absolute_difference_as_percent_of_the_mean_size": 12.9, "mean_absolute_difference_in_changes_between_members_as_percent_of_their_mean_size": 55.4}, "LDA against r²SCAN+rVV10": {"on_each_member's_sign": {"agree": 6, "disagree": 0}, "on_each_pair's_order": {"agree": 15, "disagree": 0}, "mean_difference": 2.02, "mean_absolute_difference_as_percent_of_the_mean_size": 16.1, "mean_absolute_difference_in_changes_between_members_as_percent_of_their_mean_size": 96.1}, "HSE06 against r²SCAN+rVV10": {"on_each_member's_sign": {"agree": 6, "disagree": 0}, "on_each_pair's_order": {"agree": 15, "disagree": 0}, "mean_difference": -0.142, "mean_absolute_difference_as_percent_of_the_mean_size": 1.1, "mean_absolute_difference_in_changes_between_members_as_percent_of_their_mean_size": 4.4}}}, {"quantity": "the wurtzite phase's e33, in C/m²", "methods_and_checks": ["DFT, for one domain at 0 K, from structures that the learned potential PET-MAD proposed. Each functional has its own relaxations. Against measurements, the constants e of stress-free cells in r²SCAN+rVV10 had errors of −13 to +24% (14 values) in AlN and its alloys."], "members": [{"member": "n = 0 (Al48N48)", "r²SCAN+rVV10": 1.51, "r²SCAN": 1.46, "PBEsol": 1.59, "LDA": 1.64, "HSE06": 1.53}, {"member": "n = 8 (Al40Sc8N48)", "r²SCAN+rVV10": 2.0, "r²SCAN": 1.95, "PBEsol": 2.09, "LDA": 2.18, "HSE06": 2.03}, {"member": "n = 12 (Al36Sc12N48)", "r²SCAN+rVV10": 2.21, "r²SCAN": 2.13, "PBEsol": 2.3, "LDA": 2.41, "HSE06": 2.23}, {"member": "n = 16 (Al32Sc16N48)", "r²SCAN+rVV10": 2.41, "r²SCAN": 2.31, "PBEsol": 2.53, "LDA": 2.67, "HSE06": 2.42}, {"member": "n = 20 (Al28Sc20N48)", "r²SCAN+rVV10": 2.98, "r²SCAN": 2.83, "PBEsol": 3.19, "LDA": 3.47, "HSE06": 2.98}, {"member": "n = 24 (Al24Sc24N48)", "r²SCAN+rVV10": 3.54, "r²SCAN": 3.3, "PBEsol": 4.6, "LDA": 5.08, "HSE06": 3.54}], "agreement": {"margin": 0.015, "all methods": {"on_each_member's_sign": {"agree": 6, "disagree": 0}, "on_each_pair's_order": {"agree": 15, "disagree": 0}}, "r²SCAN against r²SCAN+rVV10": {"on_each_member's_sign": {"agree": 6, "disagree": 0}, "on_each_pair's_order": {"agree": 15, "disagree": 0}, "mean_difference": -0.112, "mean_absolute_difference_as_percent_of_the_mean_size": 4.6, "mean_absolute_difference_in_changes_between_members_as_percent_of_their_mean_size": 9.6}, "PBEsol against r²SCAN+rVV10": {"on_each_member's_sign": {"agree": 6, "disagree": 0}, "on_each_pair's_order": {"agree": 15, "disagree": 0}, "mean_difference": 0.275, "mean_absolute_difference_as_percent_of_the_mean_size": 11.3, "mean_absolute_difference_in_changes_between_members_as_percent_of_their_mean_size": 39.8}, "LDA against r²SCAN+rVV10": {"on_each_member's_sign": {"agree": 6, "disagree": 0}, "on_each_pair's_order": {"agree": 15, "disagree": 0}, "mean_difference": 0.467, "mean_absolute_difference_as_percent_of_the_mean_size": 19.1, "mean_absolute_difference_in_changes_between_members_as_percent_of_their_mean_size": 60.5}, "HSE06 against r²SCAN+rVV10": {"on_each_member's_sign": {"agree": 6, "disagree": 0}, "on_each_pair's_order": {"agree": 15, "disagree": 0}, "mean_difference": 0.0133, "mean_absolute_difference_as_percent_of_the_mean_size": 0.5, "mean_absolute_difference_in_changes_between_members_as_percent_of_their_mean_size": 1.7}}}, {"quantity": "the wurtzite phase's d33 with its plane clamped, in pm/V", "methods_and_checks": ["DFT, for one domain at 0 K, from structures that the learned potential PET-MAD proposed. Each functional has its own relaxations. Against measurements, the constants d of stress-free cells in r²SCAN+rVV10 had errors of −22 to +28% (9 values) in AlN and its alloys."], "members": [{"member": "n = 0 (Al48N48)", "r²SCAN+rVV10": 3.92, "r²SCAN": 3.81, "PBEsol": 4.48, "LDA": 4.43, "HSE06": 4.02}, {"member": "n = 8 (Al40Sc8N48)", "r²SCAN+rVV10": 6.7, "r²SCAN": 6.49, "PBEsol": 7.66, "LDA": 7.71, "HSE06": 6.85}, {"member": "n = 12 (Al36Sc12N48)", "r²SCAN+rVV10": 8.44, "r²SCAN": 8.12, "PBEsol": 9.72, "LDA": 9.91, "HSE06": 8.62}, {"member": "n = 16 (Al32Sc16N48)", "r²SCAN+rVV10": 10.64, "r²SCAN": 10.04, "PBEsol": 12.47, "LDA": 12.95, "HSE06": 10.74}, {"member": "n = 20 (Al28Sc20N48)", "r²SCAN+rVV10": 16.41, "r²SCAN": 15.16, "PBEsol": 20.69, "LDA": 22.99, "HSE06": 16.56}, {"member": "n = 24 (Al24Sc24N48)", "note": "Its own record lists a doubt. The wurtzite phase's softest strain has a modulus of 41 GPa in r²SCAN+rVV10, 50 GPa in r²SCAN, 11 GPa in PBEsol, 25 GPa in LDA and 39 GPa in HSE06, so the constants d that involve it are uncertain.", "r²SCAN+rVV10": 26.02, "r²SCAN": 22.82, "PBEsol": 46.59, "LDA": 43.51, "HSE06": 26.37}], "agreement": {"margin": 0.05, "all methods": {"on_each_member's_sign": {"agree": 6, "disagree": 0}, "on_each_pair's_order": {"agree": 15, "disagree": 0}}, "r²SCAN against r²SCAN+rVV10": {"on_each_member's_sign": {"agree": 6, "disagree": 0}, "on_each_pair's_order": {"agree": 15, "disagree": 0}, "mean_difference": -0.948, "mean_absolute_difference_as_percent_of_the_mean_size": 7.9, "mean_absolute_difference_in_changes_between_members_as_percent_of_their_mean_size": 13.3}, "PBEsol against r²SCAN+rVV10": {"on_each_member's_sign": {"agree": 6, "disagree": 0}, "on_each_pair's_order": {"agree": 15, "disagree": 0}, "mean_difference": 4.91, "mean_absolute_difference_as_percent_of_the_mean_size": 40.9, "mean_absolute_difference_in_changes_between_members_as_percent_of_their_mean_size": 78.0}, "LDA against r²SCAN+rVV10": {"on_each_member's_sign": {"agree": 6, "disagree": 0}, "on_each_pair's_order": {"agree": 15, "disagree": 0}, "mean_difference": 4.89, "mean_absolute_difference_as_percent_of_the_mean_size": 40.7, "mean_absolute_difference_in_changes_between_members_as_percent_of_their_mean_size": 72.2}, "HSE06 against r²SCAN+rVV10": {"on_each_member's_sign": {"agree": 6, "disagree": 0}, "on_each_pair's_order": {"agree": 15, "disagree": 0}, "mean_difference": 0.172, "mean_absolute_difference_as_percent_of_the_mean_size": 1.4, "mean_absolute_difference_in_changes_between_members_as_percent_of_their_mean_size": 1.1}}}, {"quantity": "the wurtzite phase's thickness coupling kt², in %", "methods_and_checks": ["DFT, for one domain at 0 K, from structures that the learned potential PET-MAD proposed. Each functional has its own relaxations. Against measurements, the coupling of stress-free cells in r²SCAN+rVV10 had errors of −4 to +94% (7 values) in AlN and its alloys."], "members": [{"member": "n = 0 (Al48N48)", "r²SCAN+rVV10": 6.8, "r²SCAN": 6.4, "PBEsol": 7.6, "LDA": 7.9, "HSE06": 7.1}, {"member": "n = 8 (Al40Sc8N48)", "r²SCAN+rVV10": 12.1, "r²SCAN": 11.4, "PBEsol": 13.4, "LDA": 14.2, "HSE06": 12.5}, {"member": "n = 12 (Al36Sc12N48)", "r²SCAN+rVV10": 15.2, "r²SCAN": 14.2, "PBEsol": 16.7, "LDA": 18.0, "HSE06": 15.7}, {"member": "n = 16 (Al32Sc16N48)", "r²SCAN+rVV10": 18.7, "r²SCAN": 17.2, "PBEsol": 20.9, "LDA": 22.8, "HSE06": 19.1}, {"member": "n = 20 (Al28Sc20N48)", "r²SCAN+rVV10": 27.6, "r²SCAN": 25.3, "PBEsol": 32.4, "LDA": 36.5, "HSE06": 28.1}, {"member": "n = 24 (Al24Sc24N48)", "r²SCAN+rVV10": 39.0, "r²SCAN": 35.0, "PBEsol": 52.5, "LDA": 49.7, "HSE06": 39.7}], "agreement": {"margin": 0.15, "all methods": {"on_each_member's_sign": {"agree": 6, "disagree": 0}, "on_each_pair's_order": {"agree": 15, "disagree": 0}}, "r²SCAN against r²SCAN+rVV10": {"on_each_member's_sign": {"agree": 6, "disagree": 0}, "on_each_pair's_order": {"agree": 15, "disagree": 0}, "mean_difference": -1.65, "mean_absolute_difference_as_percent_of_the_mean_size": 8.3, "mean_absolute_difference_in_changes_between_members_as_percent_of_their_mean_size": 11.0}, "PBEsol against r²SCAN+rVV10": {"on_each_member's_sign": {"agree": 6, "disagree": 0}, "on_each_pair's_order": {"agree": 15, "disagree": 0}, "mean_difference": 4.02, "mean_absolute_difference_as_percent_of_the_mean_size": 20.2, "mean_absolute_difference_in_changes_between_members_as_percent_of_their_mean_size": 35.4}, "LDA against r²SCAN+rVV10": {"on_each_member's_sign": {"agree": 6, "disagree": 0}, "on_each_pair's_order": {"agree": 15, "disagree": 0}, "mean_difference": 4.95, "mean_absolute_difference_as_percent_of_the_mean_size": 24.9, "mean_absolute_difference_in_changes_between_members_as_percent_of_their_mean_size": 33.0}, "HSE06 against r²SCAN+rVV10": {"on_each_member's_sign": {"agree": 6, "disagree": 0}, "on_each_pair's_order": {"agree": 15, "disagree": 0}, "mean_difference": 0.467, "mean_absolute_difference_as_percent_of_the_mean_size": 2.3, "mean_absolute_difference_in_changes_between_members_as_percent_of_their_mean_size": 1.1}}}, {"quantity": "the wurtzite phase's C33, in GPa", "methods_and_checks": ["DFT, for one domain at 0 K, from structures that the learned potential PET-MAD proposed. Each functional has its own relaxations. Against measurements, the stiffness of stress-free cells in r²SCAN+rVV10 had errors of −16 to +14% (19 values) in AlN and its alloys."], "members": [{"member": "n = 0 (Al48N48)", "r²SCAN+rVV10": 384.0, "r²SCAN": 384.0, "PBEsol": 354.0, "LDA": 371.0, "HSE06": 381.0}, {"member": "n = 8 (Al40Sc8N48)", "r²SCAN+rVV10": 299.0, "r²SCAN": 300.0, "PBEsol": 272.0, "LDA": 283.0, "HSE06": 296.0}, {"member": "n = 12 (Al36Sc12N48)", "r²SCAN+rVV10": 261.0, "r²SCAN": 263.0, "PBEsol": 236.0, "LDA": 243.0, "HSE06": 258.0}, {"member": "n = 16 (Al32Sc16N48)", "r²SCAN+rVV10": 227.0, "r²SCAN": 230.0, "PBEsol": 203.0, "LDA": 206.0, "HSE06": 225.0}, {"member": "n = 20 (Al28Sc20N48)", "r²SCAN+rVV10": 181.0, "r²SCAN": 187.0, "PBEsol": 154.0, "LDA": 151.0, "HSE06": 180.0}, {"member": "n = 24 (Al24Sc24N48)", "r²SCAN+rVV10": 136.0, "r²SCAN": 145.0, "PBEsol": 99.0, "LDA": 117.0, "HSE06": 134.0}], "agreement": {"margin": 1.5, "all methods": {"on_each_member's_sign": {"agree": 6, "disagree": 0}, "on_each_pair's_order": {"agree": 15, "disagree": 0}}, "r²SCAN against r²SCAN+rVV10": {"on_each_member's_sign": {"agree": 6, "disagree": 0}, "on_each_pair's_order": {"agree": 15, "disagree": 0}, "mean_difference": 3.5, "mean_absolute_difference_as_percent_of_the_mean_size": 1.4, "mean_absolute_difference_in_changes_between_members_as_percent_of_their_mean_size": 3.7}, "PBEsol against r²SCAN+rVV10": {"on_each_member's_sign": {"agree": 6, "disagree": 0}, "on_each_pair's_order": {"agree": 15, "disagree": 0}, "mean_difference": -28.3, "mean_absolute_difference_as_percent_of_the_mean_size": 11.4, "mean_absolute_difference_in_changes_between_members_as_percent_of_their_mean_size": 4.9}, "LDA against r²SCAN+rVV10": {"on_each_member's_sign": {"agree": 6, "disagree": 0}, "on_each_pair's_order": {"agree": 15, "disagree": 0}, "mean_difference": -19.5, "mean_absolute_difference_as_percent_of_the_mean_size": 7.9, "mean_absolute_difference_in_changes_between_members_as_percent_of_their_mean_size": 6.2}, "HSE06 against r²SCAN+rVV10": {"on_each_member's_sign": {"agree": 6, "disagree": 0}, "on_each_pair's_order": {"agree": 15, "disagree": 0}, "mean_difference": -2.33, "mean_absolute_difference_as_percent_of_the_mean_size": 0.9, "mean_absolute_difference_in_changes_between_members_as_percent_of_their_mean_size": 0.9}}}]}